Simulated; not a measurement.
{"formula": "Sr2VF7", "space_group": "P2_1/c", "property": "band gap", "method": {"name": "HSE06, without phonons or spin–orbit coupling", "program": "dft", "known_error": "In our tests on 44 magnetic insulators of 3d metals, HSE06 missed the measured gap, mostly an edge of absorption, by 0.7 eV on average, and was usually too wide."}, "notes": ["The least direct gap is taken within one spin.", "Excitations within a partly filled d shell can absorb light far below this gap.", "Coordinates of k are in the reciprocal axes of the conventional cell.", "The remaining notes are on the crystal's structure and ground state.", "r²SCAN+U can choose the wrong magnetic order, or give one to a crystal that really has none."], "caution": "The crystal's structure or ground state is in some doubt; see the notes after the results.", "values": {"band_gap_eV": 4.44, "gap_type": "indirect", "valence_top_at": "zone-boundary point k = (0.5, 0, −0.5)", "conduction_bottom_at": "Γ", "least_direct_gap_eV": 4.48, "least_direct_gap_at": "Γ", "sizes_of_the_largest_moments_within_atomic_spheres_μB": {"V": 1.57}}, "structure": {"cell": {"a": 5.375, "b": 12.08, "c": 8.149, "beta": 90.5}, "sites": [["Sr", "4e", 0.2368, 0.0609, 0.3206], ["Sr", "4e", 0.2353, 0.7187, 0.4499], ["V", "4e", 0.2815, 0.126, 0.7807], ["F", "4e", 0.0215, 0.1056, 0.594], ["F", "4e", 0.0223, 0.248, 0.3009], ["F", "4e", 0.1935, 0.1311, 0.0174], ["F", "4e", 0.2071, 0.5363, 0.2831], ["F", "4e", 0.4002, 0.5739, 0.6274], ["F", "4e", 0.4854, 0.2328, 0.2928], ["F", "4e", 0.4877, 0.1062, 0.5765]], "relaxed_in": "r²SCAN+U (U = 1 eV on V)", "starting_structure": "a guess, made by putting other elements into another crystal's structure, and relaxing or resizing it with learned potentials"}, "ground_state": {"method": "r²SCAN+U", "program": "dft", "energy_above_hull_meV_per_atom": 0, "band_gap_eV": 2.65, "magnetic_order": "ferromagnetic", "kind_of_order_is_decided_in_this_method": false}, "notes_on_the_results": {"notes": ["Both edges belong to the majority spin.", "The remaining notes are on the crystal's structure and ground state.", "The magnetic order is undecided, since the lowest states are too close to rank with confidence.", "The gap depends on the order: in r²SCAN+U and on the same k-points, another state, with opposed spins and no net moment, has a gap that is 0.08 eV wider."]}, "run_times": {"this_property": ["HSE06 single point with band energies (40 atoms, 16 k-points, bands at 5 k-points, spin-polarised): 81 s on 32 vCPUs (AMD EPYC)."]}}